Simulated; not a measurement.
{"formula": "ScHfP2", "space_group": "I4_1/amd", "property": "plasma frequency and Fermi velocity", "method": {"name": "r²SCAN", "program": "The DFT code and BoltzTraP2 26.3.1", "known_error": "In our tests on 28 metals, its plasma frequencies missed the measured ones by 13% in the median and were mostly too high, most of all in the magnets Fe and FeSn, at 1.7 and 2.6 times the measured."}, "notes": ["BoltzTraP2 interpolated the bands from 153 irreducible k-points. The sums over the Fermi surface are at 300 K, without spin–orbit coupling. The plasma frequency is Drude's, unscreened. All electrons are taken to have one mean free path λ, which isn't calculated. Correlations that make electrons heavier are left out."], "values": {"plasma_frequency_eV": 5.16, "rms_fermi_velocity_1e5_m_per_s": 7.24, "resistivity_times_mean_free_path_1e-16_ohm_m2": 14.4, "lowest_plasma_frequency_eV": 4.48, "highest_plasma_frequency_eV": 5.46, "resistivity_times_mean_free_path_along_best_axis_1e-16_ohm_m2": 13.4, "resistivity_times_mean_free_path_along_worst_axis_1e-16_ohm_m2": 16.7}, "structure": {"origin_choice": 2, "cell": {"a": 5.253, "c": 10.549}, "sites": [["Sc", "4a", 0, 0.75, 0.125], ["Hf", "4b", 0, 0.25, 0.375], ["P", "8e", 0, 0.25, 0.1256]], "relaxed_in": "r²SCAN", "starting_structure": "a calculated one from the Alexandria database"}, "ground_state": {"method": "r²SCAN", "program": "dft", "energy_above_hull_meV_per_atom": 10, "magnetic_order": "none"}, "notes_on_the_results": {"notes": ["The plasma frequency is 5.46 eV in the ab plane and 4.48 along c, with a root mean square of 5.16. On their own k-mesh, these sums have 0.35 states per eV and atom at the Fermi level.", "The resistivity times λ is 13.4 × 10⁻¹⁶ Ω m² in the ab plane and 16.7 along c, with a harmonic mean of 14.4."]}, "run_times": {"this_property": ["r²SCAN single point with band energies, 2 runs (8 atoms, 400 k-points): 12 s (bands at 66 k-points) and 32 s (bands at 153 k-points) on 4 vCPUs (AMD EPYC).", "r²SCAN single point with band energies (8 atoms, 400 k-points, bands at 320 k-points): 12 s on 16 vCPUs (AMD EPYC).", "BoltzTraP2, band interpolation and Boltzmann transport, 2 runs (8 atoms, 6 bands): 12 s (66 irreducible k-points) and 13 s (153 irreducible k-points) on 4 vCPUs (AMD EPYC).", "Together these used 7.8 vCPU-minutes."]}}